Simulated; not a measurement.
{"formula": "TiAu", "space_group": "P4/nmm", "property": "relaxed structure and ground state", "method": {"name": "LAK", "program": "VASP 6.6.1", "in_general": "The crystal is relaxed with density functional theory in VASP, a plane-wave PAW code, using LAK, a meta-GGA functional, with spin. DFT starts from a learned potential's guess (PET-MAD or PET-OMat) where that lies near the starting structure, and from the starting structure too where the guess goes far. A few collinear magnetic orders are tried wherever a moment survives, and the relaxation keeps the starting symmetry unless such an order lowers it. All this is at 0 K, for perfectly ordered crystals, without zero-point energy, spin–orbit coupling, a Hubbard U or long-range dispersion forces. VASP gives the energies, forces and stresses, and our own optimiser moves the atoms and the cell, with the stress corrected for the finite cutoff."}, "values": {"volume_Å3_per_atom": 17.61, "density_g_per_cm3": 11.54, "formation_energy_eV_per_atom": -0.391, "band_gap_eV": 0.0, "magnetic_order": "none"}, "structure": {"origin_choice": 2, "cell": {"a": 3.356, "c": 6.254}, "sites": [["Ti", "2c", 0.25, 0.25, 0.1337], ["Au", "2c", 0.25, 0.25, 0.6438]], "relaxed_in": "LAK", "starting_structure": "a calculated one from the Materials Project", "before_relaxation": {"space_group": "P4/nmm", "origin_choice": 2, "cell": {"a": 3.322, "c": 6.103}, "sites": [["Ti", "2c", 0.25, 0.25, 0.1355], ["Au", "2c", 0.25, 0.25, 0.6397]]}}, "notes_on_the_results": {"notes": ["Relaxed TiAu: space group P4/nmm, 4 atoms in the primitive cell, 17.61 Å³ per atom, 11.54 g/cm³", "Neighbours: Ti has 6 Au (4 at 2.75, 1 at 3.06 and 1 at 3.19 Å) and 8 Ti (4 at 2.90 and 4 at 3.36 Å). Au has 6 Ti (4 at 2.75, 1 at 3.06 and 1 at 3.19 Å) and 4 Au at 2.98 Å.", "Formation energy: −0.391 eV per atom, from ω-Ti (space group P6/mmm, ferrimagnetic in LAK, unlike the real metal; LAK puts this form 16 meV per atom lower than hcp Ti) and fcc Au (space group Fm-3m).", "Magnetism: no moments. No lower state came from starting with parallel spins.", "Band gap (LAK): none, so it is a metal. The density of states at the Fermi level, averaged over about 0.1 eV, is 0.52 per eV per atom."]}, "run_times": {"this_calculation": ["VASP, LAK single point, 3 runs (4 atoms, light settings): from 49 s (384 k-points) to 89 s (384 k-points, spin-polarised) on 4 vCPUs (AMD EPYC), summing to 3.3 min.", "The learned potential PET-OMat, finite-difference Hessian to precondition DFT's relaxation, 2 runs (4 atoms): 9 to 10 s each on 4 vCPUs (AMD EPYC).", "VASP, LAK relaxation (4 atoms, 294 k-points, 4 steps): 3.0 min on 4 vCPUs (AMD EPYC).", "VASP, LAK relaxation (4 atoms, 1,452 k-points, 3 steps): 2.8 min on 16 vCPUs (Intel Xeon).", "VASP, LAK single point with band energies (4 atoms, 648 k-points, bands at 165 k-points): 4.7 min on 4 vCPUs (AMD EPYC).", "Together these used 90 vCPU-minutes."]}}